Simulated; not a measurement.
{"formula": "C4H8N12O6", "space_group": "P2_1/c", "property": "relaxed structure and formation energy", "method": {"name": "r²SCAN+rVV10", "program": "dft", "known_error": "On molecular and organic crystals with hydrogen in our tests, none with a Hubbard U, it put 14 formation energies 0.1 eV per atom below their measured enthalpies, and made volumes 5% too small, on average. Its competing phases and elements may have used any of our builds. Put on one zero, their energies agreed within 0.13 meV per atom in nine of ten, but about one magnetic run in fifty ended in another state."}, "notes": ["The hull is built from a list of measured and predicted phases of these elements, in the same method. Most of those were relaxed by a learned potential and then loosely by DFT, which in a few left the potential's cell as it was.", "The formation energy leaves out zero-point energy, which matters with so much hydrogen, and in our tests those of compounds rich in N–H bonds lay 0.06 to 0.19 eV per atom below their measured enthalpies.", "The cohesive energy is relative to free atoms, and not to free molecules.", "An organic compound can lie far above the hull and still keep, since its bonds change only over high barriers.", "The groups are judged by their atoms' distances, and leave out bonds to metals.", "A label such as C1 counts that element's sites, in the structure's order.", "The formation energy is relative to graphite, H₂ molecules, O₂ molecules and N₂ molecules.", "Our list of phases has no other structure of this formula, so none was compared.", "In a crystal of molecules, the gap in r²SCAN+rVV10 was typically 35 to 45% narrower than by G₀W₀ in our tests."], "values": {"formation_energy_eV_per_atom": -0.117, "energy_above_hull_meV_per_atom": 501, "cohesive_energy_eV_per_atom": 4.26, "band_gap_eV": 2.19, "gap_is_direct": true, "least_direct_gap_eV": 2.19, "density_g_per_cm3": 1.9, "volume_Å3_per_atom": 9.34, "magnetic_order": "none", "covalent_groups_of_non_metals_per_formula_unit": {"C4H8N10": 1, "NO3": 2}, "dimensions_of_bonding": 0, "is_polar": false, "nearest_neighbours_Å": {"H–N": 1.02, "C–H": 1.08, "N–N": 1.25, "O–N": 1.25, "C–N": 1.29}, "neighbours": {"C1": "1 H at 1.08 Å and 2 N at 1.29 and 1.39 Å (N–C–N 110°)", "C2": "3 N (1 at 1.30, 1 at 1.34 and 1 at 1.38 Å)", "H1": "1 C at 1.08 Å", "H2, H3 and H4": "1 N at 1.02 to 1.03 Å, facing 1 O at 1.83 to 1.90 Å (N–H···O 158 to 170°)", "O1, O2 and O3": "1 N at 1.25 to 1.26 Å", "N1": "2 N at 1.25 and 1.35 Å (112° apart)", "N2": "1 N at 1.35 Å and 2 C at 1.38 and 1.39 Å", "N3": "1 C at 1.29 Å and 1 N at 1.38 Å (C–N–N 106°)", "N4": "1 H at 1.03 Å, 1 C at 1.34 Å and 1 N at 1.38 Å (C–N–N 112°)", "N5": "2 H at 1.02 Å (118° apart) and 1 C at 1.30 Å", "N6": "3 O (2 at 1.25 and 1 at 1.26 Å)"}, "lowest_mixture_of_other_formulas": [{"formula": "C3H3O3N3", "space_group": "C2/c", "share_of_atoms": 0.4, "formation_energy_eV_per_atom": -0.711, "structure_is_from": "the Materials Project"}, {"formula": "NH4HCO3", "space_group": "Pccn", "share_of_atoms": 0.333, "formation_energy_eV_per_atom": -0.965, "structure_is_from": "the Materials Project"}, {"formula": "N2", "space_group": "P4_2/mnm", "share_of_atoms": 0.267, "formation_energy_eV_per_atom": -0.047, "structure_is_from": "the Materials Project"}], "energy_above_that_mixture_meV_per_atom": 501}, "measured": ["Measured at an unlisted temperature: a = 7.255 Å, b = 8.827 Å, c = 10.495 Å and β = 116.03° (Liu et al., J. Mater. Chem. A, 2014; COD 7235778). The relaxed volume is 7.3% smaller. In the measured cell, the relaxed fractional coordinates put every atom but H within 0.10 Å of its measured place, and every H within 0.23 Å. A measured place of H is often rough, above all where it was found with X-rays, which hardly see H and put it too near the atom that it is bonded to.", "Measured: volume 10.07 Å³/atom (293 K, diffraction)."], "structure": {"cell": {"a": 7.219, "b": 8.819, "c": 9.967, "beta": 118.04}, "sites": [["C", "4e", 0.0212, 0.213, 0.4661], ["C", "4e", 0.2187, 0.1752, 0.8766], ["H", "4e", 0.0839, 0.6992, 0.9854], ["H", "4e", 0.3068, 0.1049, 0.3329], ["H", "4e", 0.2938, 0.5416, 0.3606], ["H", "4e", 0.4134, 0.0928, 0.797], ["O", "4e", 0.2848, 0.7469, 0.8798], ["O", "4e", 0.3936, 0.5698, 0.7805], ["O", "4e", 0.4886, 0.2017, 0.1989], ["N", "4e", 0.0542, 0.0029, 0.9665], ["N", "4e", 0.0855, 0.1477, 0.937], ["N", "4e", 0.1028, 0.1048, 0.4242], ["N", "4e", 0.2236, 0.1735, 0.3684], ["N", "4e", 0.3139, 0.4303, 0.3408], ["N", "4e", 0.3965, 0.7053, 0.8212]], "relaxed_in": "r²SCAN+rVV10", "before_relaxation": {"source": "a measured one from the Crystallography Open Database", "space_group": "P2_1/c", "cell": {"a": 7.255, "b": 8.827, "c": 10.495, "beta": 116.03}, "sites": [["C", "4e", 0.0214, 0.2124, 0.4691], ["C", "4e", 0.2175, 0.1781, 0.8801], ["H", "4e", 0.0661, 0.7007, 0.9881], ["H", "4e", 0.2965, 0.1145, 0.3443], ["H", "4e", 0.3, 0.5195, 0.358], ["H", "4e", 0.3913, 0.1044, 0.803], ["O", "4e", 0.2758, 0.7419, 0.8713], ["O", "4e", 0.3851, 0.5659, 0.7776], ["O", "4e", 0.4897, 0.2112, 0.1963], ["N", "4e", 0.0552, 0.0022, 0.9688], ["N", "4e", 0.089, 0.1488, 0.9413], ["N", "4e", 0.0977, 0.1034, 0.4267], ["N", "4e", 0.2189, 0.172, 0.3712], ["N", "4e", 0.313, 0.4243, 0.3424], ["N", "4e", 0.3902, 0.6985, 0.8186]]}}, "notes_on_the_results": {"notes": ["DFT reaches this structure both by itself and after a learned potential has taken the relaxation's first steps. No distortion of lower symmetry was looked for, except any that an order of spins or orbitals brings, so the crystal may be unstable against one.", "Its volume ends 7% smaller than in the measured structure from which it began. The calculation leaves out thermal and zero-point expansion.", "The strongest bonds, judged by their lengths, form separate C₄H₈N₁₀ and NO₃ groups, and the shortest contact between those is H–O at 1.83 Å. Between atoms other than H it is O–O at 2.72 Å.", "The relaxed crystal is itself among the listed phases, and the Materials Project or the COD lists a sample in its space group.", "No moments survive from a start with parallel spins.", "The band gap is direct, at Γ."]}, "run_times": {"relaxation_and_ground_state": ["The learned potential PET-MAD, first guess at the structure, which DFT may not use (60 atoms): 19 s on 4 vCPUs (AMD EPYC).", "r²SCAN+rVV10 single point, 2 runs (60 atoms, 20 k-points, spin-polarised): 9 to 26 s each on 16 vCPUs.", "r²SCAN+rVV10 relaxation, 5 runs (60 atoms): from 7 s (24 k-points, 2 steps) to 64 s (20 k-points, 14 steps) on 16 vCPUs, summing to 2.5 min.", "r²SCAN+rVV10 single point with band energies, 2 runs (60 atoms, 24 k-points): 14 s (bands at 5 k-points) and 39 s (bands at 70 k-points) on 16 vCPUs (Intel Xeon).", "Together these used 66 vCPU-minutes."]}}